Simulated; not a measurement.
{"formula": "Nb5Ni4As4", "space_group": "I4/m", "property": "relaxed structure and formation energy", "method": {"name": "r²SCAN", "program": "dft", "known_error": "On compounds other than oxides and halides in our tests, it missed measured formation enthalpies by 0.06 eV per atom and volumes by 1.6% on average. Its competing phases and elements may have used any of our builds. Put on one zero, their energies agreed within 0.13 meV per atom in nine of ten, but about one magnetic run in fifty ended in another state."}, "notes": ["A learned potential took the relaxation's first steps, and DFT finished it. No distortion of lower symmetry was looked for, except any that an order of spins or orbitals brings, so the crystal may be unstable against one.", "The hull is built from a list of measured and predicted phases of these elements, in the same method. Most of those were relaxed by a learned potential and then loosely by DFT, which in a few left the potential's cell as it was.", "In our tests the cohesive energies of 22 transition metals missed by 0.4 eV per atom on average, and a compound carries its elements' errors in proportion.", "The states at the Fermi level are averaged over about 0.1 eV.", "A label such as Nb1 counts that element's sites, in the structure's order.", "The formation energy is relative to bcc Nb, ferromagnetic fcc Ni and black As (not its usual form).", "Our list of phases has no other structure of this formula, so none was compared."], "structure": {"cell": {"a": 10.164, "c": 3.644}, "sites": [["Nb", "2a", 0, 0, 0], ["Nb", "8h", 0.3057, 0.3708, 0], ["Ni", "8h", 0.1068, 0.5818, 0], ["As", "8h", 0.0575, 0.2593, 0]], "relaxed_in": "r²SCAN", "before_relaxation": {"source": "a calculated one from the Open Quantum Materials Database", "space_group": "I4/m", "cell": {"a": 10.225, "c": 3.668}, "sites": [["Nb", "2a", 0, 0, 0], ["Nb", "8h", 0.3056, 0.3714, 0], ["Ni", "8h", 0.1064, 0.5822, 0], ["As", "8h", 0.0584, 0.2583, 0]]}}, "values": {"formation_energy_eV_per_atom": -0.59, "energy_above_hull_meV_per_atom": 0, "cohesive_energy_eV_per_atom": 5.38, "band_gap_eV": 0.0, "states_at_fermi_level_per_eV_per_atom": 0.48, "unenhanced_sommerfeld_coefficient_mJ_per_K2_per_mol_of_atoms": 1.12, "density_g_per_cm3": 8.81, "volume_Å3_per_atom": 14.48, "magnetic_order": "none", "dimensions_of_bonding": 3, "is_polar": false, "nearest_neighbours_Å": {"Ni–As": 2.29, "Nb–As": 2.65}, "neighbours": {"Nb1": "4 As at 2.70 Å and 8 Nb at 2.99 Å", "Nb2": "5 As (2 at 2.65, 2 at 2.71 and 1 at 2.77 Å), 4 Ni (3 at 2.92 and 1 at 2.95 Å) and 6 Nb (2 at 2.99, 2 at 3.26 and 2 at 3.35 Å)", "Ni": "3 As (2 at 2.29 and 1 at 2.32 Å), 5 Ni (4 at 2.66 and 1 at 2.74 Å) and 4 Nb (3 at 2.92 and 1 at 2.95 Å)", "As": "3 Ni (2 at 2.29 and 1 at 2.32 Å) and 6 Nb at 2.65 to 2.77 Å"}, "lowest_mixture_of_other_formulas": [{"formula": "NbAs", "space_group": "I4_1md", "share_of_atoms": 0.462, "formation_energy_eV_per_atom": -0.792, "structure_is_from": "the Materials Project"}, {"formula": "NbNi3", "space_group": "Pmmn", "share_of_atoms": 0.308, "formation_energy_eV_per_atom": -0.281, "structure_is_from": "the Materials Project"}, {"formula": "NbNiAs", "space_group": "Pnma", "share_of_atoms": 0.231, "formation_energy_eV_per_atom": -0.589, "structure_is_from": "the Materials Project"}], "energy_above_that_mixture_meV_per_atom": -2}, "notes_on_the_results": {"notes": ["Through its 4 As, Nb1 shares edges with 8 Nb, and corners with 4 Nb (Nb–As–Nb 127°) and 12 Ni. Through its 5 As, Nb2 shares edges with 8 Nb and 4 Ni, and corners with 9 Nb (Nb–As–Nb 127 to 138°) and 7 Ni. Through its 3 As, Ni shares edges with 4 Nb, and corners with 10 Nb and 6 Ni (Ni–As–Ni 70 to 106°).", "The relaxed crystal is itself among the listed phases, one built by analogy with a form of Nb₅Ni₄P₄.", "No lower state came from starting with parallel or opposed spins."]}, "run_times": {"relaxation_and_ground_state": ["The learned potential PET-OMat, first guess at the structure, which DFT may not use (13 atoms): 9 s on 4 vCPUs (AMD EPYC).", "r²SCAN single point, 6 runs (13 atoms): from 10 s (160 k-points, light settings) to 21 s (160 k-points, spin-polarised, light settings) on 4 vCPUs (AMD EPYC), summing to 96 s.", "r²SCAN single point, 6 runs: from 9 s (26 atoms, 80 k-points, spin-polarised, light settings) to 70 s (26 atoms, 96 k-points, spin-polarised, light settings) on 16 vCPUs (AMD EPYC), summing to 2.2 min.", "r²SCAN relaxation (13 atoms, 192 k-points, 5 steps): 8 s on 16 vCPUs (AMD EPYC).", "r²SCAN single point with band energies (13 atoms, 324 k-points, bands at 195 k-points): 17 s on 16 vCPUs (AMD EPYC).", "Together these used 49 vCPU-minutes."]}}